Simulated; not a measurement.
{"formula": "Tm2OsB6", "space_group": "Pbam", "property": "plasma frequency and Fermi velocity", "method": {"name": "r²SCAN", "program": "Our DFT code and BoltzTraP2 26.3.1", "known_error": "In our tests on 28 metals, its plasma frequencies missed the measured ones by 13% in the median and were mostly too high, most of all in the magnets Fe and FeSn, at 1.7 and 2.6 times the measured."}, "notes": ["BoltzTraP2 interpolated the bands from 1755 irreducible k-points. The sums over the Fermi surface are at 300 K, without spin–orbit coupling. The plasma frequency is Drude's, unscreened. All electrons are taken to have one mean free path λ, which isn't calculated. Correlations that make electrons heavier are left out.", "The remaining notes are on the crystal's structure and ground state.", "Tm is calculated as trivalent, with its 4f electrons held in the core, so their moment and levels are left out. Its PAW file is pslibrary's, regenerated with an added f projector that was set by agreement with VASP.", "The ground state's values with spin–orbit coupling are our DFT code's without it, plus the changes that VASP finds in r²SCAN, since our DFT code can't add it with our PAW files that hold 4f electrons in the core."], "structure": {"cell": {"a": 9.046, "b": 11.409, "c": 3.609}, "sites": [["Tm", "4g", 0.0561, 0.1264, 0], ["Tm", "4g", 0.1792, 0.414, 0], ["Os", "4g", 0.1372, 0.6787, 0], ["B", "4h", 0.018, 0.2868, 0.5], ["B", "4h", 0.0533, 0.5666, 0.5], ["B", "4h", 0.1085, 0.9699, 0.5], ["B", "4h", 0.1312, 0.815, 0.5], ["B", "4h", 0.2089, 0.2337, 0.5], ["B", "4h", 0.2482, 0.5796, 0.5]], "relaxed_in": "r²SCAN", "starting_structure": "a calculated one from the Materials Project"}, "values": {"plasma_frequency_eV": 1.7, "rms_fermi_velocity_1e5_m_per_s": 4.07, "resistivity_times_mean_free_path_1e-16_ohm_m2": 74.3, "lowest_plasma_frequency_eV": 1.2, "highest_plasma_frequency_eV": 1.95, "resistivity_times_mean_free_path_along_best_axis_1e-16_ohm_m2": 60.2, "resistivity_times_mean_free_path_along_worst_axis_1e-16_ohm_m2": 118}, "ground_state": {"method": "r²SCAN", "program": "our DFT code", "energy_above_hull_meV_per_atom": 0, "magnetic_order_without_4f_moments": "none"}, "notes_on_the_results": {"notes": ["The plasma frequency is 1.95 eV along b, 1.85 along a and 1.20 along c, with a root mean square of 1.70. On their own k-mesh, these sums have 0.069 states per eV and atom at the Fermi level.", "The resistivity times λ is 60.2 × 10⁻¹⁶ Ω m² along b, 65.3 along a and 118 along c, with a harmonic mean of 74.3."]}, "run_times": {"this_property": ["Our DFT code, r²SCAN single point with band energies, 10 runs (36 atoms, 144 k-points): from 19 s (bands at 50 k-points) to 87 s (bands at 877 k-points) on 16 vCPUs (AMD EPYC), summing to 8.2 min.", "BoltzTraP2, band interpolation and Boltzmann transport, 5 runs (36 atoms, 5 bands): from 3 s (50 irreducible k-points) to 22 s (1,755 irreducible k-points) on 4 vCPUs (AMD EPYC), summing to 36 s.", "Together these used 2.2 vCPU-hours."]}}